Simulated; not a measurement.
{"material": "amorphous Hf₅₇Nb₄₃ oxide", "family": "amorphous high-κ oxides", "design": {"base": "Hf", "second": "Nb", "second_percent": 43, "third": null, "third_percent": 0, "fourth": null, "fourth_percent": 0, "nitrogen": 0}, "nominal_atomic_percent": {"Hf": 17.73, "Nb": 13.37, "O": 68.9}, "method": "One cell of this glass, which learned potentials quenched from the melt and DFT then relaxed. One cell's values scatter about the glass's. Springs kept the hot anions from pairing. So fast a quench leaves more disorder than a real glass has, and the composition may really crystallise or unmix. VASP then calculated the cells in r²SCAN+rVV10 at one k-point, without spin. A cell counts as relaxed if no force is over 0.15 eV/Å. A learned potential proposes how the ions follow a strain or a field, and directions in which it slides are pinned. That can leave one cell's modulus a fifth too high. The moduli are Voigt's averages, an upper bound. Neighbours are counted within 1.32 times the cation's usual distance to its three nearest anions, and their means are over the cations. The mean bond length averages each kind of bond's median. The formation energy is from the elements' crystals and molecules, whose runs had their own cutoff and k-meshes, with no correction. The electrons' responses are plain r²SCAN's. The spectrum is of independent electrons on a finer mesh, with the empty bands raised by HSE06's shift. Tauc's line is fitted where α is 30,000 to 200,000 per cm, and no gap is given where it ends well below the cells' lowest transitions. The index is at 633 nm, from ε∞ in a finite field, with that spectrum's dispersion.", "check_against_measurements": {"summary": "Against measurements on dense films and bulk glasses of oxides and oxynitrides, this method's mean error, and its root-mean-square error in a change, were: density 1% low and 5% (45 cases); Young's modulus 18% low and 21% (29 cases); index 1% high and 3% (34 cases); dielectric constant κ 3% low and 37% (76 cases); Tauc gap 13% low and 23% (31 cases, and 1 with no value). Over amorphous materials of all sorts, they were 1% high and 2% for 50 bond lengths, and 1% high and 13% for 53 coordination numbers. No formation energy or thermal conductivity was compared.", "properties": {"density": {"bar": "met", "least_change_taken_as_resolved": "12%"}, "Young's modulus": {"bar": "missed, with an error in a change of 21% (23% among films), against a bar of 11% and 64% for predicting no change", "least_change_taken_as_resolved": "26%"}, "refractive index": {"bar": "missed, with an error in a change of 4.1% among films, against a bar of 3.5% and 19% for predicting no change", "least_change_taken_as_resolved": "7%"}, "dielectric constant κ": {"bar": "missed, with an error in a change of 37% (45% among films), against a bar of 15% and 90% for predicting no change", "least_change_taken_as_resolved": "57%"}, "Tauc gap": {"bar": "missed, with an error in a change of 23%, against a bar of 9% and 39% for predicting no change", "least_change_taken_as_resolved": "26%"}, "mean bond length": {"bar": "missed, with an error in a change of 2.7% among films, against a bar of 2% and 22% for predicting no change", "least_change_taken_as_resolved": "4%"}, "mean coordination number": {"bar": "missed, with an error in a change of 13% (15% among films), against a bar of 10% and 69% for predicting no change", "least_change_taken_as_resolved": "17%"}}}, "atoms_in_the_cell": {"Hf": 18, "Nb": 14, "O": 71}, "density_g_per_cm3": 7.099, "youngs_modulus_gpa": 96.802, "mean_coordination": 6.062, "mean_bond_length_angstrom": 2.059, "formation_energy_ev_per_atom": -3.319, "static_dielectric_constant": 19.742, "refractive_index": 2.151, "tauc_gap_ev": 4.356, "bulk_modulus_gpa": 116.081, "shear_modulus_gpa": 35.563, "electronic_dielectric_constant": 4.442, "hse06_gap_between_levels_at_gamma_ev": 4.401, "failures": [], "structure_from_the_learned_potential": {"cubic_cell_side_angstrom": 11.003, "positions_angstrom": {"Hf": [[7.348, 5.407, 6.026], [8.752, 2.215, 6.102], [2.389, 1.029, 1.555], [1.242, 4.856, 8.173], [8.102, 8.337, 0.818], [0.202, 10.254, 6.921], [1.252, 1.9, 9.725], [5.994, 8.874, 5.861], [3.994, 4.152, 9.96], [1.192, 7.226, 5.714], [6.126, 7.236, 9.097], [7.897, 0.8, 0.829], [3.065, 9.861, 4.743], [8.016, 10.318, 8.882], [10.986, 9.941, 10.439], [1.474, 4.649, 1.156], [4.767, 0.816, 9.651], [10.662, 4.525, 4.539]], "Nb": [[9.239, 8.315, 4.48], [5.44, 7.065, 3.12], [0.609, 7.993, 2.533], [9.75, 6.11, 10.155], [4.932, 9.981, 2.016], [2.989, 8.549, 8.603], [7.109, 4.353, 10.852], [5.457, 2.82, 6.922], [4.007, 6.01, 6.612], [2.617, 1.568, 6.748], [5.042, 3.621, 2.072], [9.348, 2.663, 9.105], [6.469, 1.532, 3.918], [10.355, 0.795, 3.705]], "O": [[4.326, 0.115, 0.612], [8.696, 4.182, 5.025], [0.752, 4.301, 2.943], [1.4, 8.768, 9.471], [1.551, 0.201, 10.877], [3.061, 6.36, 5.123], [8.387, 1.249, 8.069], [9.91, 3.211, 7.387], [10.324, 1.143, 9.903], [7.689, 9.28, 4.739], [6.876, 10.018, 1.567], [4.728, 5.395, 2.93], [5.346, 4.705, 6.173], [3.565, 4.515, 0.981], [4.835, 7.626, 7.268], [1.859, 0.377, 5.472], [3.96, 10.069, 9.021], [3.299, 2.19, 10.005], [7.042, 7.3, 2.331], [8.101, 2.581, 10.788], [4.085, 7.456, 9.617], [10.595, 5.28, 0.503], [1.399, 2.656, 0.705], [7.271, 6.432, 7.715], [1.798, 8.413, 4.034], [10.463, 9.922, 3.9], [10.954, 6.709, 4.087], [4.222, 1.165, 7.633], [5.78, 3.265, 3.916], [3.795, 2.29, 2.329], [2.249, 6.7, 7.56], [7.815, 6.423, 10.832], [1.003, 1.06, 2.951], [9.984, 0.448, 5.984], [4.505, 10.095, 6.05], [6.695, 0.424, 10.037], [1.666, 2.865, 7.735], [1.524, 6.731, 1.65], [6.59, 1.789, 2.008], [7.059, 8.702, 10.041], [9.473, 0.913, 2.029], [6.459, 1.492, 5.966], [8.612, 6.766, 5.208], [8.609, 4.535, 9.502], [3.739, 2.705, 5.788], [5.422, 0.039, 3.673], [4.699, 8.21, 1.562], [9.883, 7.933, 10.725], [6.979, 4.551, 1.627], [1.41, 0.423, 8.119], [10.557, 2.505, 4.753], [10.735, 6.151, 8.602], [2.099, 4.924, 10.02], [10.532, 8.461, 6.042], [5.507, 2.809, 8.79], [3.115, 10.459, 2.765], [0.535, 9.354, 1.304], [8.306, 1.345, 4.207], [0.042, 3.535, 9.524], [10.001, 9.846, 8.505], [9.5, 8.045, 2.49], [4.73, 8.696, 3.973], [8.921, 10.191, 10.955], [5.687, 5.37, 9.879], [7.294, 3.558, 7.002], [6.01, 6.847, 5.042], [5.491, 3.194, 0.178], [6.968, 9.398, 7.521], [3.541, 4.625, 7.918], [2.055, 9.013, 6.594], [0.708, 5.193, 6.116]]}}, "structure_relaxed_by_dft": {"cubic_cell_side_angstrom": 10.974, "positions_angstrom": {"Hf": [[7.321, 5.383, 6.023], [8.737, 2.202, 6.094], [2.392, 1.023, 1.525], [1.261, 4.844, 8.111], [8.08, 8.317, 0.818], [0.208, 10.196, 6.886], [1.256, 1.923, 9.705], [5.947, 8.904, 5.854], [4.008, 4.132, 9.929], [1.182, 7.19, 5.682], [6.072, 7.204, 9.113], [7.887, 0.807, 0.83], [3.023, 9.832, 4.706], [8.0, 10.305, 8.864], [10.954, 9.929, 10.391], [1.47, 4.647, 1.125], [4.763, 0.808, 9.641], [10.617, 4.506, 4.504]], "Nb": [[9.198, 8.288, 4.452], [5.41, 7.038, 3.132], [0.596, 7.969, 2.508], [9.731, 6.11, 10.075], [4.927, 9.946, 2.019], [2.987, 8.517, 8.566], [7.116, 4.363, 10.881], [5.432, 2.814, 6.922], [4.058, 6.023, 6.546], [2.605, 1.527, 6.729], [5.019, 3.596, 2.088], [9.32, 2.678, 9.083], [6.458, 1.514, 3.921], [10.346, 0.778, 3.715]], "O": [[4.321, 0.119, 0.618], [8.648, 4.149, 5.002], [0.748, 4.297, 2.916], [1.38, 8.755, 9.404], [1.548, 0.196, 10.83], [3.08, 6.37, 5.076], [8.369, 1.267, 8.053], [9.895, 3.234, 7.356], [10.293, 1.157, 9.884], [7.639, 9.243, 4.685], [6.862, 9.979, 1.554], [4.713, 5.363, 2.946], [5.343, 4.661, 6.101], [3.562, 4.496, 0.98], [4.812, 7.668, 7.281], [1.803, 0.354, 5.446], [3.97, 10.029, 9.007], [3.303, 2.168, 10.037], [7.019, 7.277, 2.359], [8.11, 2.596, 10.791], [4.031, 7.394, 9.604], [10.57, 5.287, 0.464], [1.386, 2.648, 0.705], [7.203, 6.425, 7.708], [1.785, 8.375, 4.01], [10.456, 9.856, 3.915], [10.902, 6.687, 4.057], [4.219, 1.177, 7.637], [5.761, 3.24, 3.934], [3.779, 2.272, 2.361], [2.274, 6.666, 7.504], [7.789, 6.416, 10.817], [1.005, 1.036, 2.934], [9.955, 0.435, 5.96], [4.434, 10.111, 6.045], [6.691, 0.441, 10.024], [1.717, 2.855, 7.75], [1.531, 6.72, 1.625], [6.563, 1.764, 2.015], [7.044, 8.688, 9.983], [9.448, 0.888, 2.049], [6.438, 1.487, 5.969], [8.574, 6.74, 5.203], [8.569, 4.55, 9.467], [3.697, 2.687, 5.774], [5.427, 10.969, 3.677], [4.688, 8.164, 1.564], [9.85, 7.924, 10.675], [7.009, 4.532, 1.69], [1.403, 0.418, 8.083], [10.547, 2.495, 4.75], [10.736, 6.16, 8.534], [2.106, 4.869, 9.964], [10.492, 8.399, 6.036], [5.5, 2.822, 8.797], [3.099, 10.435, 2.746], [0.521, 9.336, 1.292], [8.294, 1.348, 4.199], [0.036, 3.551, 9.484], [9.972, 9.838, 8.473], [9.457, 8.02, 2.459], [4.69, 8.675, 3.963], [8.898, 10.17, 10.924], [5.683, 5.356, 9.904], [7.273, 3.555, 7.032], [5.928, 6.836, 5.1], [5.503, 3.186, 0.202], [6.967, 9.477, 7.444], [3.607, 4.63, 7.87], [2.04, 8.969, 6.566], [0.73, 5.156, 6.064]]}}, "run_times": ["melt and quench on the learned potential PET-MAD-S 1.6 (with VASP's single points, to correct its pressure), 6 runs (96 to 103 atoms): 6,613 to 10,431 s each on 4 vCPUs (AMD EPYC).", "r²SCAN+rVV10 relaxation in VASP, 6 runs (96 to 103 atoms): 309 to 1,253 s each on 16 vCPUs (AMD EPYC, Intel Xeon).", "r²SCAN response to a field in VASP, 4 runs (96 to 103 atoms): 1,561 to 3,845 s each on 16 vCPUs (AMD EPYC, Intel Xeon).", "r²SCAN+rVV10 force constants in VASP, 4 runs (96 to 103 atoms): 641 to 1,507 s each on 16 vCPUs (AMD EPYC, Intel Xeon).", "r²SCAN+rVV10 elastic constants in VASP, 5 runs (96 to 103 atoms): 524 to 1,790 s each on 16 vCPUs (AMD EPYC).", "HSE06 levels in VASP, 4 runs (96 to 103 atoms): 246 to 483 s each on 16 vCPUs (AMD EPYC, Intel Xeon).", "r²SCAN optical spectrum in VASP, 4 runs (96 to 103 atoms): 748 to 1,120 s each on 16 vCPUs (AMD EPYC, Intel Xeon).", "r²SCAN+rVV10 elastic constants in VASP, with no result: 1,597 s on 16 vCPUs (AMD EPYC)."]}